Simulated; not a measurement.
{"formula": "Y2Zn5Ga3", "space_group": "Ibam", "property": "relaxed structure and formation energy", "method": {"name": "r²SCAN", "program": "dft", "known_error": "On alloys and other crystals with few anions or none in our tests, it missed measured formation enthalpies by 0.05 eV per atom and volumes by 1.5% on average. Its competing phases and elements may have used any of our builds. Put on one zero, their energies agreed within 0.13 meV per atom in nine of ten, but about one magnetic run in fifty ended in another state."}, "notes": ["A learned potential took the relaxation's first steps, and DFT finished it. No distortion of lower symmetry was looked for, except any that an order of spins or orbitals brings, so the crystal may be unstable against one.", "The hull is built from a list of measured and predicted phases of these elements, in the same method. Most of those were relaxed by a learned potential and then loosely by DFT, which in a few left the potential's cell as it was.", "In our tests the cohesive energies of 22 transition metals missed by 0.4 eV per atom on average, and a compound carries its elements' errors in proportion.", "The states at the Fermi level are averaged over about 0.1 eV.", "A label such as Zn1 counts that element's sites, in the structure's order.", "The formation energy is relative to hcp Y (ferromagnetic in r²SCAN, unlike the real metal; the moments lower that metal by about 40 meV per Y atom), hcp Zn and α-Ga.", "Our list of phases has no other structure of this formula, so none was compared."], "structure": {"cell": {"a": 10.583, "b": 11.599, "c": 5.807}, "sites": [["Y", "8j", 0.2476, 0.3756, 0], ["Zn", "4a", 0, 0, 0.25], ["Zn", "8g", 0, 0.2464, 0.25], ["Zn", "8j", 0.1337, 0.6278, 0], ["Ga", "4b", 0.5, 0, 0.25], ["Ga", "8j", 0.1404, 0.1252, 0]], "relaxed_in": "r²SCAN", "before_relaxation": {"source": "a calculated one from the Alexandria database", "space_group": "Ibam", "cell": {"a": 10.669, "b": 11.702, "c": 5.885}, "sites": [["Y", "8j", 0.2474, 0.3755, 0], ["Zn", "4a", 0, 0, 0.25], ["Zn", "8g", 0, 0.2463, 0.25], ["Zn", "8j", 0.1338, 0.6277, 0], ["Ga", "4b", 0.5, 0, 0.25], ["Ga", "8j", 0.1409, 0.1251, 0]]}}, "values": {"formation_energy_eV_per_atom": -0.49, "energy_above_hull_meV_per_atom": 6, "cohesive_energy_eV_per_atom": 2.9, "band_gap_eV": 0.0, "states_at_fermi_level_per_eV_per_atom": 0.31, "unenhanced_sommerfeld_coefficient_mJ_per_K2_per_mol_of_atoms": 0.74, "density_g_per_cm3": 6.65, "volume_Å3_per_atom": 17.82, "magnetic_order": "none", "dimensions_of_bonding": 3, "is_polar": false, "nearest_neighbours_Å": {"Zn–Ga": 2.39, "Zn–Zn": 2.5, "Y–Ga": 3.12}, "neighbours": {"Y": "6 Ga at 3.12 to 3.33 Å and 10 Zn at 3.14 to 3.37 Å", "Zn1": "4 Ga at 2.53 Å, 4 Zn (2 at 2.86 and 2 at 2.90 Å) and 4 Y at 3.37 Å [distorted cuboctahedron]", "Zn2": "5 Zn (2 at 2.50, 1 at 2.86 and 2 at 2.90 Å), 3 Ga (2 at 2.51 and 1 at 2.94 Å) and 4 Y at 3.35 Å [distorted cuboctahedron]", "Zn3": "3 Ga (1 at 2.39 and 2 at 2.51 Å), 2 Zn at 2.50 Å and 4 Y (3 at 3.14 and 1 at 3.17 Å)", "Ga1": "6 Zn (4 at 2.51 and 2 at 2.94 Å), 2 Ga at 2.90 Å and 4 Y at 3.33 Å [distorted cuboctahedron]", "Ga2": "5 Zn (1 at 2.39, 2 at 2.51 and 2 at 2.53 Å) and 4 Y (1 at 3.12, 1 at 3.13 and 2 at 3.14 Å)"}, "lowest_mixture_of_other_formulas": [{"formula": "YZn2Ga2", "space_group": "I4/mmm", "share_of_atoms": 0.485, "formation_energy_eV_per_atom": -0.524, "structure_is_by_analogy": true}, {"formula": "Y3Zn4Ga4", "space_group": "Immm", "share_of_atoms": 0.291, "formation_energy_eV_per_atom": -0.614, "structure_is_by_analogy": true}, {"formula": "Y2Zn17", "space_group": "R-3m", "share_of_atoms": 0.224, "formation_energy_eV_per_atom": -0.283, "structure_is_from": "the Materials Project"}], "energy_above_that_mixture_meV_per_atom": 6}, "notes_on_the_results": {"notes": ["The relaxed crystal is itself among the listed phases, one from Alexandria.", "No lower state came from starting with parallel or opposed spins."]}, "run_times": {"relaxation_and_ground_state": ["The learned potential PET-MAD, first guess at the structure, which DFT may not use (20 atoms): 12 s on 4 vCPUs (AMD EPYC).", "r²SCAN single point, 2 runs (20 atoms): 19 s (96 k-points, light settings) and 29 s (32 k-points, spin-polarised) on 4 vCPUs (AMD EPYC).", "r²SCAN single point, 9 runs: from 12 s (20 atoms, 96 k-points, spin-polarised, light settings) to 25 s (40 atoms, 48 k-points, spin-polarised, light settings) on 16 vCPUs (AMD EPYC), summing to 2.4 min.", "r²SCAN relaxation, 2 runs (20 atoms): 19 s (288 k-points, 4 steps) and 23 s (144 k-points, 5 steps) on 16 vCPUs.", "r²SCAN single point with band energies (20 atoms, 144 k-points, bands at 122 k-points): 23 s on 16 vCPUs (AMD EPYC).", "Together these used 60 vCPU-minutes."]}}